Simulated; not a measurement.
{"formula": "AlP", "space_group": "F-43m", "property": "point defect", "of": {"defect": "O on P's site"}, "method": {"name": "DD-RSH-CAM supercell at one k-point, with the atoms relaxed from where r²SCAN left them after a search in PBEsol, and corrected for its size, with r²SCAN's changes of energy in a larger supercell of 128 atoms", "program": "VASP 6.6.1, with our DFT code for the band gap and the permittivities, and pydefect 0.10.1 for the correction", "known_error": "Seventeen donors' levels were 0.19 eV from measured ones on average, but the six deeper than 0.1 eV were 0.4 off and the worst 1.7; those tests had no larger supercell and no relaxation in the hybrid."}, "notes": ["Charges from +1 to −1 were calculated, in a supercell of 54 atoms whose images lie 11.6 Å apart. There, at one mean-value k-point, away from Γ, VASP relaxed eight defect structures with PBEsol, and then, with r²SCAN, the best at each charge that the defect held. A relaxation stops, often at its first step in the second functional, once it is predicted to gain under 4 meV more in the first or 8 meV in the second, and that gain is counted. One that runs out of steps may have up to 50 meV left. The size correction (after Kumagai and Oba) uses a static permittivity of 9.5.", "Only the nearest neighbours are listed, so longer bonds may be left out.", "The remaining notes are on the crystal's structure and ground state.", "The gap in r²SCAN is typically 20 to 30% too narrow, by our tests."], "caution": "Some of these results are doubtful; see the notes after them.", "structure": {"cell": {"a": 5.479}, "sites": [["Al", "4a", 0, 0, 0], ["P", "4c", 0.25, 0.25, 0.25]], "relaxed_in": "r²SCAN", "starting_structure": "a measured one from the Crystallography Open Database"}, "values": {"host_band_gap_eV": 2.5, "stable_charges": null, "transition_levels": [{"charges": "+1/0", "above_valence_band_eV": null, "below_conduction_band_eV": null}, {"charges": "0/-1", "above_valence_band_eV": 2.19, "below_conduction_band_eV": 0.31}]}, "ground_state": {"method": "r²SCAN", "program": "our DFT code", "energy_above_hull_meV_per_atom": 0, "magnetic_order": "none"}, "notes_on_the_results": {"notes": ["VASP then relaxed the perfect cell and three of the defect's structures in DD-RSH-CAM, on the same lattice. The perfect cell's atoms hardly moved. The valence-band top is the perfect cell's highest level, moved by r²SCAN's step from its k-point to the true top, and the gap of 2.5 eV is DD-RSH-CAM's by our DFT code. DD-RSH-CAM's share of exact exchange falls from 100% at short range to 14% at long range, which is the inverse of the crystal's electronic permittivity, and is half way between at 0.4 Å.", "At a charge of +1 the relaxation missed a lower structure, that of the next charge, so its levels aren't settled.", "With r²SCAN, VASP also relaxed the states that are stable or nearly so in a larger supercell, of 128 atoms whose images lie 15.5 Å apart, and corrected them likewise. That changed their energies by −0.13 eV at +1, −0.09 eV at 0 and −0.15 eV at −1. DD-RSH-CAM wasn't run in that cell, and its energies at those charges are given the same changes.", "As the Fermi level rises through the gap, the defect's charge seems to go from +1 to 0, then −1. (+1/0) isn't settled, and came out 1.42 eV above the valence-band top and 1.09 eV below the conduction-band bottom. (0/−1) lies 2.19 eV above the valence-band top and 0.31 eV below the conduction-band bottom.", "Counting from the valence-band top, the study from r²SCAN's energies, in HSE06's gap of 2.3 eV, has (+1/0) at 1.40 eV; (0/−1) at 2.14 eV. That puts (+1/0) 0.89 eV and (0/−1) 0.15 eV below HSE06's conduction-band bottom.", "At a charge of +1, it has 4 Al at 2.11 to 2.21 Å, where P had 4 Al at 2.37 Å. At a charge of 0, with one unpaired electron and 41% of the atoms' spin on one Al, it has 3 Al at 1.92 Å, where P had 4 Al at 2.37 Å, and lies 0.6 Å off the site. At a charge of −1, it has 3 Al at 1.84 to 1.98 Å, where P had 4 Al at 2.37 Å, and lies 0.8 Å off the site, and one Al atom has moved 0.7 Å towards the defect's site.", "The defect's own relaxation in DD-RSH-CAM gained 0.00 eV at +1, 0.01 eV at 0 and 0.02 eV at −1.", "The following capture's numbers are only for information, and aren't settled, since its level isn't. At a charge of 0 the defect can capture a hole from the valence-band top, which frees 1.42 eV. Its luminescence isn't settled, since with the atoms held the charge of +1 came out below its relaxed state, so these numbers are only for information. The relaxation is −0.12 eV within the cell, and −0.05 eV with the correction for its size, which would put the emission's peak at 1.47 eV."]}, "run_times": {"this_property": ["Our DFT code, r²SCAN DFPT permittivity and Born charges with their ground state (2 atoms, 6×6×6 k-mesh, 6×6×6 k-mesh for the density and further k-points of its own for the field's response): 5 s on 4 vCPUs (AMD EPYC 9R45).", "Our DFT code, RPA@r²SCAN dielectric matrix at one q-point with its ground state (2 atoms, 2×2×2 k-mesh, 369 empty bands, 150 eV screening cutoff): 2 s on 4 vCPUs (AMD EPYC).", "Our DFT code, DD-RSH-CAM single point (2 atoms, 6×6×6 k-mesh): 4 s on 16 vCPUs (AMD EPYC).", "Our DFT code, DD-RSH-CAM's screened stand-in single point with band energies (2 atoms, 6×6×6 k-mesh, bands at 2 k-points): 6 s on 16 vCPUs (AMD EPYC).", "Our DFT code, r²SCAN single point (2 atoms, 6×6×6 k-mesh): 3 s on 4 vCPUs (Intel Xeon).", "Our DFT code, HSE06 single point with band energies (2 atoms, 6×6×6 k-mesh, bands at 2 k-points): 7 s on 16 vCPUs (Intel Xeon).", "Our DFT code, r²SCAN single point with band energies (2 atoms, 432 k-points, bands at 4 k-points): 3 s on 4 vCPUs (Intel Xeon).", "Our DFT code, r²SCAN DFPT Γ-point phonons, permittivity and Born charges with their ground state (2 atoms, 6×6×6 k-mesh, 6×6×6 k-mesh for the density and further k-points of its own for the field's response): 7 s on 4 vCPUs (Intel Xeon).", "pydefect, finite-size charge corrections, 13 runs: 2 to 3 s each on 4 vCPUs, summing to 29 s.", "Its runs, timed or not, include those on the perfect crystal, and the semilocal search for the defect's structures."]}}